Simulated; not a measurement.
{"step": "CH3CCH3* → CH3CCH2* + H*", "face": "CoSi(100)", "about": "Part of a network of reactions for the thermal atomic layer deposition of CoSi on itself. The slab was cut from the crystal at rev-vdW-DF2's lattice (a = 4.419 Å), and is 7.5 Å thick, with its lowest 50% of atoms held and Co and Si outermost. In rev-vdW-DF2 it had the lowest surface energy, by only 1 to 3%, of 29 endings of 6 low-index faces that aren't polar, each in its smallest cell, at chemical potentials midway between those of the film's equilibria with its two neighbouring solids. In rev-vdW-DF2's tests of this slab with Cl, CO and an adatom, a finer k-mesh than the energies' moved an energy of adsorption by up to 0.008 eV (0.5%), a wider cell (where the site was the same) by 0.005 eV (0.3%), and more held layers by 0.01 eV (0.7%), where the percentages are of those energies' mean size. The clean slab has no moment in rev-vdW-DF2, but r²SCAN+rVV10 has a magnetic state that is 20 meV an atom lower, which isn't used.", "method": "Plane-wave PAW DFT in our DFT code. rev-vdW-DF2 made the structures and vibrations, from starts that learned potentials proposed, and r²SCAN+rVV10, optB88-vdW and RPBE are single points on those structures. optB88-vdW is close kin to rev-vdW-DF2, so their agreement shows little, and RPBE has no dispersion, so it binds large fragments too weakly. A star marks what is adsorbed. Each fragment is alone in its cell on a clean face, where a film that grows is crowded and rough. Energies are electronic, with no zero-point energy unless they say so. The slab is Co48Si48, with its lowest 48 atoms held, in a cell of 1.17 nm² by 25 Å, with a dipole correction. Its k-mesh is 2×2 shifted for structures and 3×3 for energies, which are extrapolated from a Gaussian smearing of 0.2 eV. Each energy had a search for lower electronic states. rev-vdW-DF2's also tested for a magnet, and the other methods have spin only where it found one. Wavenumbers are with the slab held still, so by the reduced mass the stretch of a bond to one of its atoms is too low, by up to about half where that atom is much the lighter. Reactants and products are each at their lowest found, and apart, from runs that aren't among those timed here. Atoms count as bonded within 1.22 times the sum of their covalent radii plus 0.1 Å, and hollows of different stacking aren't told apart.", "search": "The learned potential PET-MAD began 18 scans and 40 guesses with the bonds half made, and refined the lowest, which it also tried at 24 other places. Another learned potential climbed from 32 copies of the lowest tops. DFT tried 2 of the lowest paths, and a lower one may exist. Moves between sites and conformers are taken to be faster than the step. One calculator jumped between all these structures, which is the likely cause of any warning on its trajectory's energy.", "known_errors": ["Against 15 barriers of small molecules on Ru, Rh, Ir and NiAl, derived from measurements (three are those of functionals that match molecular beams, one of them RPBE), the mean absolute error was 0.41 eV (46% of the mean size) in rev-vdW-DF2, 0.50 (55%) in r²SCAN+rVV10, 0.35 (39%) in optB88-vdW and 0.16 (18%) in RPBE. On average rev-vdW-DF2 put the 7 from the gas 0.56 eV (77%) too low, the 5 splittings on the surface 0.29 eV (31%) too low and the 3 recombinations 0.28 eV (22%) too high. In rev-vdW-DF2, 29 differences between them of over 0.2 eV (0.87 on average) were 58% off, and 86% had the right sign. So rev-vdW-DF2 missed our pass mark (0.2 eV and 25%, with differences under 50% off and 85% right in sign). RPBE met it. Trends between faces are barely tested. No measured case had a halogen, a precursor or a large ligand, or was on Mo or a silicide.", "A random 162 steps were searched again on PET-MAD alone, about three times as hard and from another seed. In rev-vdW-DF2 its top was over 0.1 eV lower (about 14% of a typical barrier) in 24, and that much higher in 11. Only 10 of the lower ones were converged saddles that lead to the products, and those were at most 0.5 eV lower.", "As a test of the program alone, VASP made r²SCAN+rVV10 single points on the same structures for 1099 steps of smaller fragments without spin. Its barriers differed from our DFT code's by a mean 0.004 eV (0.6% of their mean size), and by at most 0.03."], "outcome": "The top is a saddle that was converged on DFT's forces, with a negative curvature along its mode. DFT relaxations from its two sides gave the structures before and after it. Those could stop at 0.05 eV/Å, so either may be a shelf and no true minimum.", "top_above_the_reactants_eV": {"rev-vdW-DF2": 0.25, "r²SCAN+rVV10": 0.27, "optB88-vdW": 0.27, "RPBE": 0.28, "range": "0.03 eV, 11% of their mean size (0.02 eV without RPBE)"}, "reaction_energy_eV": {"rev-vdW-DF2": -0.13, "r²SCAN+rVV10": -0.08, "optB88-vdW": -0.14, "RPBE": -0.11, "range": "0.06 eV, 52% of their mean size (0.06 eV without RPBE)", "signs": "agree"}, "rates": {"about": "By transition-state theory, at kT/h over the highest in free energy of the top and the two sides, with no tunnelling, diffusion or count of equivalent paths. Where two fragments meet, a constant is per site, and is to be multiplied by both coverages. The adsorbate's atoms vibrate harmonically on a rigid slab, with imaginary modes and those under 50 cm⁻¹ raised to that, which understates the entropy of what is loosely bound.", "°C": [200, 300, 400], "forward": {"rev-vdW-DF2_zero_point_change_to_the_top_eV": -0.1, "rev-vdW-DF2_prefactor_over_the_top_at_300_°C_per_s": "1.1e+13", "log10_rate_constant_per_s": {"rev-vdW-DF2": [11.3, 11.7, 12.0], "r²SCAN+rVV10": [11.1, 11.5, 11.8], "optB88-vdW": [11.1, 11.5, 11.8], "RPBE": [11.0, 11.4, 11.7], "range": [0.3, 0.3, 0.3], "range_without_RPBE": [0.2, 0.2, 0.2]}}, "backward": {"rev-vdW-DF2_zero_point_change_to_the_top_eV": -0.01, "rev-vdW-DF2_prefactor_over_the_top_at_300_°C_per_s": "1.2e+13", "log10_rate_constant_per_s": {"rev-vdW-DF2": [9.1, 9.9, 10.4], "r²SCAN+rVV10": [9.5, 10.1, 10.6], "optB88-vdW": [8.7, 9.5, 10.1], "RPBE": [9.0, 9.8, 10.3], "range": [0.8, 0.6, 0.5], "range_without_RPBE": [0.8, 0.6, 0.5]}}}, "in_rev-vdW-DF2": {"apart": {"CH3CCH3*": "C to 1 Co; H to 1 Co; C to 1 Co and 1 Si", "CH3CCH2*": "C to 1 Co; C to 1 Co and 1 Si", "H*": "H to 1 Co and 1 Si"}, "along_the_path": {"before": {"eV_against_the_top_on_the_structures_mesh": -0.26, "parting_C1–H3_Å": 1.19, "bonded": "C to 1 Co; H to 1 Co; C to 1 Co and 1 Si"}, "top": {"eV_against_the_top_on_the_structures_mesh": 0.0, "parting_C1–H3_Å": 1.75, "bonded": "C to 1 Co; H to 1 Co; C to 1 Co and 1 Si"}, "after": {"eV_against_the_top_on_the_structures_mesh": -0.13, "parting_C1–H3_Å": 2.44, "bonded": "C to 1 Co; H to 2 Co; C to 1 Co and 1 Si"}}, "at_the_top": {"bonds_to_the_slab_Å": {"C1–Co(s)": [2.12], "H3–Co(s)": [1.49], "C5–Si(s)": [1.89], "C5–Co(s)": [2.12]}, "own_bonds_Å": {"C1–H2": 1.09, "C1–H4": 1.1, "C1–C5": 1.42, "C5–C6": 1.51, "C6–H7": 1.1, "C6–H8": 1.1, "C6–H9": 1.1}, "bader_charge_e": -0.8, "bader_charges_e": {"C1": -0.1, "H2": 0.05, "H3": -0.06, "H4": 0.03, "C5": -0.75, "C6": 0.02, "H7": -0.0, "H8": 0.01, "H9": 0.0}, "work_function_eV": {"clean": 4.79, "with_it": 4.39}, "d_band_centre_of_the_bonded_atoms_when_clean_eV": -1.05, "largest_move_of_a_slab_atom_Å": 0.22, "wavenumbers_cm-1": "553i 126 146 170 235 290 346 375 486 513 832 917 968 986 1026 1158 1275 1340 1402 1418 1437 1939 2889 2948 2970 2987 3067", "structure_Å": "C1 0.00 0.00 2.06; H2 1.06 0.22 1.92; H3 -0.69 1.34 1.17; H4 -0.44 0.46 2.95; C5 -0.56 -1.22 1.62; C6 -1.69 -1.80 2.43; H7 -2.31 -2.52 1.87; H8 -1.27 -2.35 3.29; H9 -2.35 -1.01 2.82; Co(s) -0.81 0.27 0.13; Si(s) 0.26 -2.04 0.12"}}, "run_times": ["a search for a fragment's poses with the learned potential PET-MAD (105 atoms): 1,178 s on 16 vCPUs (Intel Xeon).", "a search for a step's saddles with the learned potential PET-MAD (105 atoms): 1,077 s on 16 vCPUs (AMD EPYC).", "rev-vdW-DF2 search for a saddle and its ends in our DFT code, with the learned potential PET-MAD choosing the steps (105 atoms): 535 s on 16 vCPUs (Intel Xeon).", "rev-vdW-DF2 relaxation of a slab in our DFT code (96 atoms): 26 s on 16 vCPUs (AMD EPYC).", "rev-vdW-DF2 single point on a slab in our DFT code, with a search for lower electronic states, 3 runs (96 to 105 atoms): 18 to 484 s each on 16 vCPUs (AMD EPYC).", "r²SCAN+rVV10 single point on a slab in our DFT code, with a search for lower electronic states, 2 runs (96 to 105 atoms): 165 to 173 s each on 16 vCPUs (AMD EPYC).", "optB88-vdW single point on a slab in our DFT code, with a search for lower electronic states, 2 runs (96 to 105 atoms): 42 to 46 s each on 16 vCPUs (AMD EPYC).", "RPBE single point on a slab in our DFT code, with a search for lower electronic states, 2 runs (96 to 105 atoms): 36 to 46 s each on 16 vCPUs (AMD EPYC).", "searches for saddles and their ends with a learned potential, and not DFT (105 atoms): 23 s on one shared H100.", "rev-vdW-DF2 force constants of an adsorbate by finite differences in our DFT code, 2 runs (105 atoms): 378 to 463 s each on 16 vCPUs (AMD EPYC)."]}